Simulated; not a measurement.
{"series": "on hydroxylated monoclinic HfO₂(-111), with 2.3 terminal OH and 2.3 bridging OH per nm²: first a precursor of Zr binds at O–H and loses NMe₂ as HNMe₂; and in this step H₂O replaces the grafted group's NMe₂ with OH, releasing HNMe₂", "what_changes": "the rest of the precursor", "about": "These values are gathered from the members' own records, and the series may have further members that aren't given here. A pair of members is compared in the methods that have both. The methods disagree on it if two put it in opposite orders, each by more than any stated margin, and it's otherwise too close to tell if one is within that margin. Signs are counted likewise. A percentage is null where the mean size is within the margin. Agreement between methods doesn't show that they're right.", "quantities": [{"quantity": "the barrier from the lowest earlier minimum on the surface to the saddle, in eV"}, {"quantity": "the largest rise on the whole way from the reactants to the products, any desorption included, in eV"}, {"quantity": "the saddle's energy from the gas, in eV"}, {"quantity": "the adsorption energy, in eV", "methods_and_checks": ["Plane-wave PAW DFT on slabs in the DFT code, with no zero-point terms. A learned potential proposed the structures, r²SCAN+rVV10 converged them, and any other method is a single point on those. This sort of step missed our check against measurements. Against 4 measured apparent activation energies, of silanes with silica's OH and of water with Al–CH₃, with zero-point terms added, r²SCAN+rVV10 was off by 0.27 eV on average (31% of their mean size), and too low in 2. On the same structures the error was 0.26 eV (30%) in HSE06-D3(BJ), 0.28 eV (33%) in rev-vdW-DF2, 0.48 eV (56%) in RPBE. Of 5 differences over 0.3 eV between those cases, r²SCAN+rVV10 had the right sign in 3, and was off by 0.45 eV (55%) on average. One reference was measured in supercritical CO₂, and one is our slope through two measured rates. No barrier of a metal precursor, or on a nitride, was checked. As a rough test of energies, one molecule's ligand exchanges in r²SCAN+rVV10 released this share of a whole cycle's measured heat, which includes the film's condensation: 72% for Al₂O₃. RPBE has no dispersion term, so can put a state that dispersion binds, as it does a large adsorbed molecule, far too high. The methods' agreement is therefore also counted without it."], "members": [{"member": "Zr(NMe₂)₄", "note": "Its own record lists a doubt.", "r²SCAN+rVV10": -1.36, "HSE06-D3(BJ)": -1.26, "rev-vdW-DF2": -1.18, "RPBE": -0.61, "ωB97M-V": -1.34}, {"member": "ZrCp(NMe₂)₃", "note": "Its own record lists a doubt.", "r²SCAN+rVV10": -1.35, "HSE06-D3(BJ)": -1.25, "rev-vdW-DF2": -1.17, "RPBE": -0.6, "ωB97M-V": -1.34}], "agreement": {"margin": 0.03, "all methods but RPBE": {"on_each_member's_sign": {"agree": 2, "disagree": 0}, "on_each_pair's_order": {"agree": 0, "disagree": 0, "too_close_to_tell": 1}}, "all methods": {"on_each_member's_sign": {"agree": 2, "disagree": 0}, "on_each_pair's_order": {"agree": 0, "disagree": 0, "too_close_to_tell": 1}}, "HSE06-D3(BJ) against r²SCAN+rVV10": {"on_each_member's_sign": {"agree": 2, "disagree": 0}, "on_each_pair's_order": {"agree": 0, "disagree": 0, "too_close_to_tell": 1}, "mean_difference": 0.1, "mean_absolute_difference_as_percent_of_the_mean_size": 7.4, "mean_absolute_difference_in_changes_between_members_as_percent_of_their_mean_size": null}, "rev-vdW-DF2 against r²SCAN+rVV10": {"on_each_member's_sign": {"agree": 2, "disagree": 0}, "on_each_pair's_order": {"agree": 0, "disagree": 0, "too_close_to_tell": 1}, "mean_difference": 0.18, "mean_absolute_difference_as_percent_of_the_mean_size": 13.3, "mean_absolute_difference_in_changes_between_members_as_percent_of_their_mean_size": null}, "ωB97M-V against r²SCAN+rVV10": {"on_each_member's_sign": {"agree": 2, "disagree": 0}, "on_each_pair's_order": {"agree": 0, "disagree": 0, "too_close_to_tell": 1}, "mean_difference": 0.015, "mean_absolute_difference_as_percent_of_the_mean_size": 1.1, "mean_absolute_difference_in_changes_between_members_as_percent_of_their_mean_size": null}, "RPBE against r²SCAN+rVV10": {"on_each_member's_sign": {"agree": 2, "disagree": 0}, "on_each_pair's_order": {"agree": 0, "disagree": 0, "too_close_to_tell": 1}, "mean_difference": 0.75, "mean_absolute_difference_as_percent_of_the_mean_size": 55.4, "mean_absolute_difference_in_changes_between_members_as_percent_of_their_mean_size": null}}}, {"quantity": "the reaction energy, in eV", "methods_and_checks": ["Plane-wave PAW DFT on slabs in the DFT code, with no zero-point terms. A learned potential proposed the structures, r²SCAN+rVV10 converged them, and any other method is a single point on those. This sort of step missed our check against measurements. Against 4 measured apparent activation energies, of silanes with silica's OH and of water with Al–CH₃, with zero-point terms added, r²SCAN+rVV10 was off by 0.27 eV on average (31% of their mean size), and too low in 2. On the same structures the error was 0.26 eV (30%) in HSE06-D3(BJ), 0.28 eV (33%) in rev-vdW-DF2, 0.48 eV (56%) in RPBE. Of 5 differences over 0.3 eV between those cases, r²SCAN+rVV10 had the right sign in 3, and was off by 0.45 eV (55%) on average. One reference was measured in supercritical CO₂, and one is our slope through two measured rates. No barrier of a metal precursor, or on a nitride, was checked. As a rough test of energies, one molecule's ligand exchanges in r²SCAN+rVV10 released this share of a whole cycle's measured heat, which includes the film's condensation: 72% for Al₂O₃. RPBE has no dispersion term, so can put a state that dispersion binds, as it does a large adsorbed molecule, far too high. The methods' agreement is therefore also counted without it."], "members": [{"member": "Zr(NMe₂)₄", "note": "Its own record lists a doubt.", "r²SCAN+rVV10": -0.71, "HSE06-D3(BJ)": -0.64, "rev-vdW-DF2": -0.67, "RPBE": -0.91, "ωB97M-V": -0.71}, {"member": "ZrCp(NMe₂)₃", "note": "Its own record lists a doubt.", "r²SCAN+rVV10": -1.05, "HSE06-D3(BJ)": -0.99, "rev-vdW-DF2": -1.03, "RPBE": -1.74, "ωB97M-V": -1.0}], "agreement": {"margin": 0.03, "all methods but RPBE": {"on_each_member's_sign": {"agree": 2, "disagree": 0}, "on_each_pair's_order": {"agree": 1, "disagree": 0}}, "all methods": {"on_each_member's_sign": {"agree": 2, "disagree": 0}, "on_each_pair's_order": {"agree": 1, "disagree": 0}}, "HSE06-D3(BJ) against r²SCAN+rVV10": {"on_each_member's_sign": {"agree": 2, "disagree": 0}, "on_each_pair's_order": {"agree": 1, "disagree": 0}, "mean_difference": 0.065, "mean_absolute_difference_as_percent_of_the_mean_size": 7.4, "mean_absolute_difference_in_changes_between_members_as_percent_of_their_mean_size": 2.9}, "rev-vdW-DF2 against r²SCAN+rVV10": {"on_each_member's_sign": {"agree": 2, "disagree": 0}, "on_each_pair's_order": {"agree": 1, "disagree": 0}, "mean_difference": 0.03, "mean_absolute_difference_as_percent_of_the_mean_size": 3.4, "mean_absolute_difference_in_changes_between_members_as_percent_of_their_mean_size": 5.9}, "ωB97M-V against r²SCAN+rVV10": {"on_each_member's_sign": {"agree": 2, "disagree": 0}, "on_each_pair's_order": {"agree": 1, "disagree": 0}, "mean_difference": 0.025, "mean_absolute_difference_as_percent_of_the_mean_size": 2.8, "mean_absolute_difference_in_changes_between_members_as_percent_of_their_mean_size": 14.7}, "RPBE against r²SCAN+rVV10": {"on_each_member's_sign": {"agree": 2, "disagree": 0}, "on_each_pair's_order": {"agree": 1, "disagree": 0}, "mean_difference": -0.445, "mean_absolute_difference_as_percent_of_the_mean_size": 50.6, "mean_absolute_difference_in_changes_between_members_as_percent_of_their_mean_size": 144.1}}}]}